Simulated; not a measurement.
{"formula": "NiCr2S4", "space_group": "C2/m", "property": "relaxed structure and formation energy", "method": {"name": "r²SCAN", "program": "dft", "known_error": "On compounds other than oxides and halides in our tests, it missed measured formation enthalpies by 0.06 eV per atom and volumes by 1.6% on average. Its competing phases and elements may have used any of our builds. Put on one zero, their energies agreed within 0.13 meV per atom in nine of ten, but about one magnetic run in fifty ended in another state."}, "notes": ["A learned potential took the relaxation's first steps, and DFT finished it. No distortion of lower symmetry was looked for, except any that an order of spins or orbitals brings, so the crystal may be unstable against one.", "The hull is built from a list of measured and predicted phases of these elements, in the same method. Most of those were relaxed by a learned potential and then loosely by DFT, which in a few left the potential's cell as it was.", "In our tests the cohesive energies of 22 transition metals missed by 0.4 eV per atom on average, and a compound carries its elements' errors in proportion.", "A label such as S1 counts that element's sites, in the structure's order.", "A real form can lie above another if it is made at high pressure or temperature. DFT can also misrank two forms, as r²SCAN puts rutile above anatase, and hcp Co above bcc.", "A non-collinear magnetic order, of which none was calculated, may be lower.", "Its gap is called direct or indirect in the zone of the magnetic cell, which is twice as large as the crystal's primitive cell and folds its bands.", "r²SCAN's large moments can open a gap in a chalcogenide or pnictide of Fe, Co or Ni that is really a metal, as FeSe is, though a real gap may also be over twice as wide.", "r²SCAN can choose the wrong magnetic order, or give one to a crystal that really has none."], "caution": "Some of these results are doubtful; see the notes after them.", "values": {"formation_energy_eV_per_atom": -0.889, "energy_above_hull_meV_per_atom": 10, "cohesive_energy_eV_per_atom": 4.24, "band_gap_eV": 0.44, "gap_is_direct": false, "least_direct_gap_eV": 0.74, "density_g_per_cm3": 4.28, "volume_Å3_per_atom": 16.12, "magnetic_order": "antiferromagnetic", "kind_of_order_is_decided_in_this_method": false, "net_moment_μB_per_formula_unit": 0.0, "dimensions_of_bonding": 3, "is_polar": false, "nearest_neighbours_Å": {"Cr–S": 2.35, "Ni–S": 2.37}, "neighbours": {"Ni": "6 S (2 at 2.37 and 4 at 2.45 Å) and 2 Cr at 2.92 Å [NiS₆ octahedron]", "Cr": "6 S at 2.35 to 2.47 Å and 1 Ni at 2.92 Å [CrS₆ octahedron, angles 84 to 95°]", "S1": "3 Cr (2 at 2.35 and 1 at 2.37 Å) and 1 Ni at 2.37 Å", "S2": "3 Cr (1 at 2.41 and 2 at 2.47 Å) and 2 Ni at 2.45 Å"}, "shortest_distances_of_other_pairs_Å": {"Cr–Cr": 3.22, "Ni–Ni": 3.44}, "lowest_mixture_of_other_formulas": [{"formula": "Cr2S3", "space_group": "R-3", "share_of_atoms": 0.714, "formation_energy_eV_per_atom": -1.044, "structure_is_from": "the Materials Project"}, {"formula": "NiS", "space_group": "P6_3/mmc", "share_of_atoms": 0.286, "formation_energy_eV_per_atom": -0.486}], "energy_above_that_mixture_meV_per_atom": -5}, "structure": {"cell": {"a": 12.468, "b": 3.445, "c": 5.898, "beta": 116.99}, "sites": [["Ni", "2a", 0, 0, 0], ["Cr", "4i", 0.262, 0, 0.2818], ["S", "4i", 0.1208, 0, 0.4474], ["S", "4i", 0.3656, 0, 0.0214]], "relaxed_in": "r²SCAN", "before_relaxation": {"source": "a measured one from the Crystallography Open Database", "space_group": "C2/m", "cell": {"a": 12.528, "b": 3.42, "c": 5.94, "beta": 117.25}, "sites": [["Ni", "2a", 0, 0, 0], ["Cr", "4i", 0.258, 0, 0.2673], ["S", "4i", 0.119, 0, 0.442], ["S", "4i", 0.37, 0, 0.022]]}}, "measured": ["Measured at an unlisted temperature: a = 12.528 Å, b = 3.420 Å, c = 5.940 Å and β = 117.25° (Andron and Bertaut, Journal de Physique (Paris), 1966; COD 1008079). The relaxed volume is 0.2% smaller. In the measured cell, the relaxed fractional coordinates put every atom within 0.08 Å of its measured place.", "The measured Néel temperature is 180 K, by neutron diffraction, on a powder (Powell et al., Journal of Solid State Chemistry, 1997)."], "notes_on_the_results": {"notes": ["Through its 6 S, Ni shares faces with 2 Cr, edges with 2 Ni, and corners with 12 Cr. Through its 6 S, Cr shares a face with 1 Ni, edges with 6 Cr, and corners with 6 Ni.", "The formation energy is relative to ferromagnetic fcc Ni, antiferromagnetic bcc Cr and orthorhombic S₈.", "The crystal lies 10 meV per atom above another structure of this formula, one from our own calculations in space group I4_1md. That structure has a formation energy of −0.900 eV per atom and 17.1 Å³ per atom, and is listed with 14 atoms in its primitive cell. On its own mesh of k-points, that structure's gap is 0.2 eV in r²SCAN (a full calculation may find another magnetic order, and a gap that differs by about 1 eV).", "The relaxed crystal is itself among the listed phases, one from the Materials Project, and the Materials Project or the COD lists a sample in its space group.", "The magnetic order is undecided, since the lowest states are too close to rank with confidence."]}, "run_times": {"relaxation_and_ground_state": ["r²SCAN single point, 14 runs: from 7 s (7 atoms, 160 k-points, light settings) to 27 s (7 atoms, 384 k-points, spin-polarised) on 4 vCPUs, summing to 3.1 min.", "r²SCAN single point, 10 runs (14 atoms, spin-polarised): from 6 s (96 k-points, light settings) to 18 s (225 k-points) on 16 vCPUs (AMD EPYC), summing to 85 s.", "r²SCAN relaxation, 4 runs (spin-polarised): from 8 s (7 atoms, 160 k-points, 6 steps) to 21 s (7 atoms, 384 k-points, 6 steps) on 16 vCPUs, summing to 54 s.", "r²SCAN single point with band energies, 2 runs (14 atoms, 225 k-points, spin-polarised): 12 s (bands at 28 k-points) and 22 s (bands at 169 k-points) on 16 vCPUs (AMD EPYC).", "Together these used 59 vCPU-minutes."]}}